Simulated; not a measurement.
{"formula": "Ti0.95Hf0.05O2", "space_group": "Pbca", "property": "random alloy", "of": {"alloy": "Ti1-xHfxO2", "x": 0.05}, "method": {"name": "r²SCAN on a special quasirandom cell of 120 atoms, at 0 K and without the entropy of mixing; the gap is HSE06's without spin–orbit coupling, self-consistent on one k-point, plus what a dense mesh adds in the end members, and with degenerate band edges averaged", "program": "The DFT code, and icet 4.0 for the arrangement", "known_error": "In our tests on 25 oxides of early transition metals to which it gave 2 to 4 eV, HSE06 missed the measured gap, mostly an edge of absorption, by 0.4 eV on average, and was usually too wide."}, "notes": ["A point with no name holds a band edge of an end member, and in the alloy may lie on a valley's slope.", "In our tests two codes' mixing energies differed by up to 1.3 meV per atom, which here would be 0.08 eV in the interaction parameter.", "The cell holds only 2 Hf atoms, so it is a rough stand-in for a random alloy, above all for the bowing.", "The distances are means over each shared site's 6 nearest atoms.", "The formation energy is relative to ω-Ti (lower in r²SCAN than its usual form), hcp Hf and O₂ molecules.", "The TiO₂ on the hull lies 14 meV per atom below its usual form, which is in space group P4_2/mnm (COD 9001681).", "Coordinates of k are in the reciprocal axes of the conventional cell."], "structure": {"cell": {"a": 5.155, "b": 9.224, "c": 5.47}, "sites": [[{"Ti": 0.95, "Hf": 0.05}, "8c", 0.1385, 0.1291, 0.0942], ["O", "8c", 0.035, 0.7303, 0.1106], ["O", "8c", 0.1823, 0.5104, 0.3508]], "relaxed_in": "r²SCAN", "starting_structure": "one between the relaxed TiO2 and HfO2, both begun in the structure of TiO2, which is a measured one from the Crystallography Open Database"}, "values": {"band_gap_eV": 3.91, "band_gap_with_spin_orbit_eV": 3.91, "gap_type": "direct", "valence_top_at": "Γ", "conduction_bottom_at": "Γ", "gaps_to_the_conduction_edge_at_other_points_eV": {"near k = (0.32, 0.04, 0)": 4.06}, "bowing_at_this_x_eV": 1.33, "end_members_gaps_in_this_structure_eV": {"TiO2": 3.87, "HfO2": 6.04}, "mixing_energy_meV_per_atom": 3.9, "interaction_parameter_eV_per_shared_site": 0.247, "formation_energy_eV_per_atom": -3.339, "density_g_per_cm3": 4.41, "volume_Å3_per_atom": 10.84, "volume_above_vegards_law_percent": 0.0, "mean_nearest_neighbour_distances_Å": {"Ti–O": 1.96, "Hf–O": 2.06}}, "ground_state": {"method": "r²SCAN", "program": "dft", "energy_above_hull_meV_per_atom": 11}, "notes_on_the_results": {"notes": ["Among measured and predicted phases the hull is of TiO2 (I4_1/amd) and HfO2 (P2_1/c), and lies 7 meV per atom below the end members in this structure, from which the mixing energy is taken.", "The structure is the supercell's average, in TiO2's symmetry, and the atoms lie up to 0.15 Å from its sites. A learned potential took the relaxation's first steps, and DFT finished it."]}, "run_times": {"this_property": ["r²SCAN single point, 2 runs (24 atoms): 13 s (150 k-points) and 14 s (36 k-points, spin-polarised) on 4 vCPUs (AMD EPYC).", "r²SCAN relaxation (24 atoms, 36 k-points, 6 steps): 9 s on 16 vCPUs (AMD EPYC).", "r²SCAN single point with band energies (24 atoms, 36 k-points, bands at 70 k-points): 9 s on 16 vCPUs (AMD EPYC).", "r²SCAN single point with band energies (24 atoms, 36 k-points, bands at 4 k-points): 7 s on 4 vCPUs (AMD EPYC).", "The learned potential PET-MAD, first guess at the structure, which DFT may not use (24 atoms): 14 s on 4 vCPUs (AMD EPYC).", "r²SCAN single point, 4 runs (24 atoms): from 15 s (40 k-points) to 32 s (36 k-points, spin-polarised) on 4 vCPUs, summing to 1.7 min.", "r²SCAN relaxation, 2 runs: 12 s (24 atoms, 36 k-points, 5 steps) and 2.4 min (120 atoms, 2×2×2 k-mesh, 6 steps) on 16 vCPUs (Intel Xeon).", "r²SCAN single point with band energies, 2 runs: 25 s (120 atoms, 1 k-point, bands at 3 k-points) and 27 s (24 atoms, 36 k-points, bands at 72 k-points) on 16 vCPUs (Intel Xeon).", "r²SCAN single point with band energies, 3 runs (24 atoms): from 7 s (5 k-points, bands at 2 k-points) to 21 s (36 k-points, bands at 4 k-points) on 4 vCPUs, summing to 39 s.", "The learned potential PET-MAD, relaxations of the shaken end members, with the choice of their supercell (120 atoms): 39 s on 4 vCPUs (Intel Xeon).", "HSE06 single point with band energies, 4 runs (24 atoms, bands at 2 k-points): from 21 s to 56 s (both of those: 5 k-points) on 16 vCPUs, summing to 2.2 min.", "icet and the learned potential PET-MAD, search for a special quasirandom structure, and its relaxation to start DFT from (120 atoms): 38 s on 4 vCPUs (Intel Xeon).", "r²SCAN+SOC single point with band energies, 2 runs (24 atoms, 5 k-points, bands at 2 k-points): 16 to 32 s each on 4 vCPUs.", "HSE06 single point with unfolded bands (120 atoms, 1 k-point, bands at 2 k-points): 25 min on 16 vCPUs (Intel Xeon).", "Together these used 8.6 vCPU-hours.", "Its runs, timed or not, include those on its pure end members."]}}